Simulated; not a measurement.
{"formula": "SrGaGe2", "space_group": "P-3m1", "property": "electric field gradients and quadrupole couplings", "method": {"name": "r²SCAN", "program": "dft", "known_error": "In our tests on 74 crystals, 83 quadrupole couplings of various elements lay typically 10% from the measured ones, and within 25% four times in five, though small ones can be far off."}, "notes": ["The gradients are for atoms at rest. Vzz is the tensor's principal value of largest size. A coupling is the size of eQVzz/h, for the isotope's tabulated quadrupole moment Q (Stone, IAEA, INDC(NDS)-0833, 2021). A site's number counts its element's sites in the structure's order."], "caution": "Some of these results are doubtful; see the notes after them.", "structure": {"cell": {"a": 4.208, "c": 12.541}, "sites": [["Sr", "2c", 0, 0, 0.2028], ["Ga", "2d", "1/3", "2/3", 0.42], ["Ge", "2d", "1/3", "2/3", 0.0389], ["Ge", "2d", "1/3", "2/3", 0.6345]], "relaxed_in": "r²SCAN", "starting_structure": "a calculated one, made by putting other elements into a structure from the Materials Project or the Crystallography Open Database and relaxing it with the learned potential PET-OMat"}, "values": {"sites": {"Sr": {"Vzz_1e21_V_per_m2": 1.2, "asymmetry": 0.0, "isotope": "87Sr", "quadrupole_coupling_size_MHz": 8.88, "highest_NQR_line_MHz": 1.48}, "Ga": {"Vzz_1e21_V_per_m2": 3.33, "asymmetry": 0.0, "Vzz_axis": "along c (towards a neighbouring Ge)", "isotope": "69Ga", "quadrupole_coupling_size_MHz": 13.8, "highest_NQR_line_MHz": 6.88}, "Ge1": {"Vzz_1e21_V_per_m2": -7.11, "asymmetry": 0.0, "isotope": "73Ge", "quadrupole_coupling_size_MHz": 33.7, "highest_NQR_line_MHz": 5.62}, "Ge2": {"Vzz_1e21_V_per_m2": -2.14, "asymmetry": 0.0, "isotope": "73Ge", "quadrupole_coupling_size_MHz": 10.1, "highest_NQR_line_MHz": 1.69}}}, "ground_state": {"method": "r²SCAN", "program": "dft", "energy_above_hull_meV_per_atom": 30, "magnetic_order": "none"}, "notes_on_the_results": {"notes": ["By Löwdin's projections, Ga's p orbital along the axis of Vzz holds 0.60 electrons, and the two across it 0.63 each on average. These counts move charge from anions to cations, so they compare only between sites with like neighbours, and to about 0.03 electron. So small an imbalance says little about the gradient.", "At Sr, Ge1 and Ge2, a coarser mesh of k-points may change the gradient by up to a quarter, or by 0.04 × 10²¹ V/m² where it is small."]}, "run_times": {"this_property": ["r²SCAN single point with electric field gradients (8 atoms, 2,541 k-points): 7 s on 16 vCPUs (AMD EPYC).", "r²SCAN single point with electric field gradients (8 atoms, 900 k-points): 14 s on 4 vCPUs (AMD EPYC).", "r²SCAN single point (8 atoms, 576 k-points): 22 s on 4 vCPUs (Intel Xeon).", "Together these used 4.3 vCPU-minutes."]}}